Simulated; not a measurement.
{"formula": "TeS2O8", "space_group": "C2/m", "property": "electric field gradients and quadrupole couplings", "method": {"name": "r²SCAN+rVV10", "program": "dft", "known_error": "In our tests on 74 crystals, 83 quadrupole couplings of various elements lay typically 10% from the measured ones, and within 25% four times in five, though small ones can be far off."}, "notes": ["The gradients are for atoms at rest. Vzz is the tensor's principal value of largest size. A coupling is the size of eQVzz/h, for the isotope's tabulated quadrupole moment Q (Stone, IAEA, INDC(NDS)-0833, 2021). A site's number counts its element's sites in the structure's order.", "Spin–orbit coupling is left out, which can move the gradients at and beside Te. In our tests it moved some heavy elements' by next to nothing, and Bi's in Bi₂Se₃ by over half.", "The remaining notes are on the crystal's structure and ground state.", "The gap in r²SCAN+rVV10 is typically 20 to 30% too narrow, by our tests."], "values": {"sites": {"Te": {"Vzz_1e21_V_per_m2": 12.1, "asymmetry": 0.62}, "S": {"Vzz_1e21_V_per_m2": -4.76, "asymmetry": 0.12, "isotope": "33S", "quadrupole_coupling_size_MHz": 7.99, "highest_NQR_line_MHz": 4.0}, "O1": {"Vzz_1e21_V_per_m2": 15.3, "asymmetry": 0.01, "Vzz_axis": "towards a neighbouring S", "isotope": "17O", "quadrupole_coupling_size_MHz": 9.47, "highest_NQR_line_MHz": 2.84}, "O2": {"Vzz_1e21_V_per_m2": 11.7, "asymmetry": 0.29, "Vzz_axis": "towards a neighbouring S", "isotope": "17O", "quadrupole_coupling_size_MHz": 7.21, "highest_NQR_line_MHz": 2.13}, "O3": {"Vzz_1e21_V_per_m2": 12.8, "asymmetry": 0.67, "Vzz_axis": "at 19° to its shortest bond (to S)", "isotope": "17O", "quadrupole_coupling_size_MHz": 7.92, "highest_NQR_line_MHz": 2.21}}}, "structure": {"cell": {"a": 9.919, "b": 6.118, "c": 4.952, "beta": 103.39}, "sites": [["Te", "2a", 0, 0, 0], ["S", "4i", 0.2023, 0, 0.6743], ["O", "4i", 0.1683, 0, 0.3615], ["O", "4i", 0.349, 0, 0.7748], ["O", "8j", 0.1292, 0.1923, 0.7712]], "relaxed_in": "r²SCAN+rVV10", "starting_structure": "a calculated one from the Alexandria database"}, "ground_state": {"method": "r²SCAN+rVV10", "program": "dft", "energy_above_hull_meV_per_atom": 100, "magnetic_order": "none"}, "notes_on_the_results": {"notes": ["By Löwdin's projections, O1's p orbital along the axis of Vzz holds 1.42 electrons, and the two across it 1.79 each on average; O2's p orbital along the axis of Vzz holds 1.46 electrons, and the two across it 1.72 each on average; O3's p orbital along the axis of Vzz holds 1.42 electrons, and the two across it 1.74 each on average. These counts move charge from anions to cations, so they compare only between sites with like neighbours, and to about 0.03 electron. In our tests such counts followed large changes of a gradient, but not always those of about 10%."]}, "run_times": {"this_property": ["r²SCAN+rVV10 single point with electric field gradients (11 atoms, 297 k-points): 8 s on 16 vCPUs (AMD EPYC).", "r²SCAN+rVV10 single point (11 atoms, 297 k-points): 7 s on 16 vCPUs (AMD EPYC).", "Together these used 4.0 vCPU-minutes."]}}